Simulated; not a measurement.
{"title": "Ir dissolved in ordered TiTaN₂", "series": ["Guests in ordered TiTaN₂, between the sites", "Guests in ordered TiTaN₂, on the N site", "Guests in ordered TiTaN₂, on the Ta site", "Guests in ordered TiTaN₂, on the Ti site", "Ir in conducting nitrides, between the sites", "Ir in conducting nitrides, on a metal's site", "Ir in conducting nitrides, on a non-metal's site"], "method": "Plane-wave PAW DFT in our DFT code, in a neutral periodic cell of the ideal crystal, of fixed size, at 0 K, with no zero-point energy or spin–orbit coupling. The learned potential PET-OMat-S 1.0 proposed starting structures, and gives none of the values. r²SCAN relaxed them with quicker settings: a 2×2×2 k-mesh, a smearing of 0.2 eV, coarser grids, larger cores for a host's late metals, and plane waves that fade out around 390 eV. r²SCAN's energies are single points at those structures, on a 6×6×6 mesh (interpolated from a coarser one) with that cutoff at 570 eV and a search for lower electronic and magnetic states, and are extrapolated from a smearing of 0.1 eV to none. PBEsol, RPBE and optB86b-vdW gave single points on the coarse mesh, with spin only where r²SCAN has moments and with those structures stretched to each one's own lattice, and take r²SCAN's correction for the mesh. As a second code, VASP repeated r²SCAN's single points on the coarse mesh, at 600 eV and with its own PAW datasets, and takes the same correction. It's left out where its run seems to have lost the guest's moment, or didn't converge. Tantalum has 13 valence electrons.", "definitions": "A solution energy is that of putting one guest atom in the crystal, and is positive where that costs energy. The guest comes from face-centred cubic Ir. A removed host atom joins its own pure element (hexagonal close-packed Ti; body-centred cubic Ta; N₂ gas), so energies for different sites aren't for one equilibrium. A relaxation volume is by how much the defect would swell the crystal at a fixed shape (which the bulk modulus also assumes), from the cell's pressure. The strain energy is roughly what that swelling would take off the solution energy, and hasn't been taken off.", "known_errors": "These solution energies haven't been checked against measurements. In tests, a final mesh 1.6 times as dense moved 9 solution energies by 0.03 eV on average (0.9% of their size, and 0.06 eV at most). Cells of twice the size moved 15 solution energies by 0.05 eV on average (1.4% of their size, and 0.19 eV at most). VASP in our DFT code's place moved 9 solution energies by 0.01 eV on average (0.3% of their size, and 0.03 eV at most).", "host": {"name": "ordered TiTaN₂", "structure": "rock salt with its two metals in the γ-LiFeO₂ order, as a model of the random alloy", "space_group": "I4_1/amd (141)", "r²SCAN lattice constants, Å": [4.319, 4.319, 8.647], "r²SCAN bulk modulus, GPa": 322, "supercell": "128 sites, at least 12.22 Å from their images", "formation energy, eV per atom": {"r²SCAN": -1.5, "PBEsol": -1.53, "RPBE": -1.12, "optB86b-vdW": -1.53, "r²SCAN in VASP": -1.51}, "r²SCAN mean Bader charges, e": {"Ti": 1.74, "Ta": 2.06, "N": -1.9}}, "sites": {"on the Ti site": {"solution energy, eV": {"against pure Ti": {"r²SCAN": 5.67, "PBEsol": 6.3, "RPBE": 5.49, "optB86b-vdW": 6.05, "r²SCAN in VASP": 5.67}}, "agreement": "r²SCAN, PBEsol, RPBE and optB86b-vdW put it from 5.49 to 6.30 eV, a spread of 14% of r²SCAN's value.", "in r²SCAN": {"guest's nearest atoms' distances, Å": {"N": [1.93, 2.13, 2.47, 2.48]}, "guest's Bader charge, e": -0.08, "guest's Bader volume, Å³": 15.3, "guest's moment, μB": 0.0, "relaxation volume, Å³": 7.7, "those distances in the perfect crystal, Å": {"N": [2.14, 2.14, 2.16, 2.16, 2.16, 2.16]}, "guest's distance from the site, Å": 0.72, "largest move of a host atom, Å": 0.38, "strain energy of the fixed cell, eV": 0.05, "atoms around the guest (x y z from it, Å)": "N 0.01 1.90 -0.36; N 0.01 -0.82 1.97; N -2.32 -0.74 -0.39; N 2.34 -0.74 -0.39; Ti 0.01 1.64 1.92; Ta -2.18 1.49 -0.33; Ta 2.19 1.48 -0.33; N 0.01 -0.72 -2.63; Ta 0.01 1.38 -2.41; N 0.01 -2.79 -0.34; Ta -2.14 -0.59 1.75; Ta 2.16 -0.59 1.75; N -2.14 1.53 1.87; N 2.15 1.54 1.87; Ti -2.13 -0.62 -2.44; Ti 2.14 -0.63 -2.44; Ti 0.01 -2.91 1.78"}}, "on the Ta site": {"solution energy, eV": {"against pure Ta": {"r²SCAN": 4.0, "PBEsol": 5.02, "RPBE": 4.08, "optB86b-vdW": 4.66, "r²SCAN in VASP": 4.01}}, "agreement": "r²SCAN, PBEsol, RPBE and optB86b-vdW put it from 4.00 to 5.02 eV, a spread of 25% of r²SCAN's value.", "in r²SCAN": {"guest's nearest atoms' distances, Å": {"N": [1.92, 2.1, 2.4, 2.48], "Ti": [2.5]}, "guest's Bader charge, e": -0.03, "guest's Bader volume, Å³": 15.3, "guest's moment, μB": 0.0, "relaxation volume, Å³": 6.6, "those distances in the perfect crystal, Å": {"N": [2.16, 2.16, 2.16, 2.16, 2.19, 2.19]}, "guest's distance from the site, Å": 0.69, "largest move of a host atom, Å": 0.3, "strain energy of the fixed cell, eV": 0.03, "atoms around the guest (x y z from it, Å)": "N -1.88 -0.03 -0.40; N 0.71 -0.05 1.97; N 0.66 2.26 -0.43; N 0.65 -2.35 -0.45; Ti -1.67 -0.02 1.86; Ti -1.51 2.10 -0.43; Ti -1.50 -2.15 -0.40; Ta 0.56 2.07 1.71; N 2.73 -0.03 -0.40; Ta 0.57 -2.13 1.68; N 0.65 -0.02 -2.75; Ta -1.41 -0.07 -2.45; N -1.61 2.16 1.77; Ti 2.78 -0.02 1.64; N -1.61 -2.20 1.78; Ti 0.60 2.05 -2.46; Ti 0.60 -2.10 -2.47; Ti 2.73 2.05 -0.41; Ti 2.71 -2.12 -0.40"}}, "on the N site": {"solution energy, eV": {"against pure N": {"r²SCAN": 6.59, "PBEsol": 6.86, "RPBE": 5.75, "optB86b-vdW": 6.64, "r²SCAN in VASP": 6.59}}, "agreement": "r²SCAN, PBEsol, RPBE and optB86b-vdW put it from 5.75 to 6.86 eV, a spread of 17% of r²SCAN's value.", "in r²SCAN": {"guest's nearest atoms' distances, Å": {"Ti": [2.31, 2.37, 2.38], "Ta": [2.41, 2.42, 2.48], "N": [3.0]}, "guest's Bader charge, e": -1.59, "guest's Bader volume, Å³": 18.7, "guest's moment, μB": 0.0, "relaxation volume, Å³": 15.9, "those distances in the perfect crystal, Å": {"Ti": [2.14, 2.16, 2.16], "Ta": [2.16, 2.16, 2.19]}, "guest's distance from the site, Å": 0.1, "largest move of a host atom, Å": 0.27, "strain energy of the fixed cell, eV": 0.2, "atoms around the guest (x y z from it, Å)": "Ti -0.01 -0.01 2.31; Ti -0.01 2.37 -0.18; Ti -0.01 -2.37 -0.17; Ta 2.41 0.00 -0.18; Ta -2.41 -0.01 -0.18; Ta -0.01 -0.01 -2.48; N 0.00 2.19 2.05; N 0.00 -2.19 2.06; N 2.19 0.00 2.08; N -2.19 0.00 2.08; N 2.19 2.19 -0.13; N 2.19 -2.19 -0.13; N -2.19 2.19 -0.14; N -2.19 -2.20 -0.14; N 0.00 2.19 -2.28; N 0.00 -2.20 -2.28; N 2.16 0.00 -2.34; N -2.17 0.00 -2.34"}}, "added, as an interstitial": {"solution energy, eV": {"r²SCAN": 8.67, "PBEsol": 9.44, "RPBE": 8.47, "optB86b-vdW": 9.07, "r²SCAN in VASP": 8.66}, "agreement": "r²SCAN, PBEsol, RPBE and optB86b-vdW put it from 8.47 to 9.44 eV, a spread of 11% of r²SCAN's value.", "in r²SCAN": {"form": "The guest lies off the sites, 1.54 Å from the nearest.", "guest's nearest atoms' distances, Å": {"N": [1.99, 1.99, 2.42, 2.42], "Ti": [2.23, 2.23]}, "guest's Bader charge, e": -0.26, "guest's Bader volume, Å³": 14.4, "guest's moment, μB": 0.0, "relaxation volume, Å³": 26.7, "atoms around the guest (x y z from it, Å)": "N -1.41 -0.26 1.38; N 1.41 -0.26 -1.38; Ti 1.50 -0.65 1.52; Ti -1.51 -0.64 -1.52; N 1.10 1.84 1.11; N -1.10 1.84 -1.12; Ta -1.21 1.99 1.20; Ta 1.20 1.99 -1.20; Ta -1.03 -2.39 0.98; Ta 1.03 -2.39 -0.99; N -1.15 -2.61 -1.22; N 1.15 -2.61 1.22", "strain energy of the fixed cell, eV": 0.56}}}, "run_times": ["r²SCAN relaxation of the perfect supercell, in our DFT code (128 atoms): 82 s on 16 vCPUs (AMD EPYC).", "r²SCAN single points at the full cutoff, on the fine mesh with a search for lower electronic states, and on the coarse mesh, in our DFT code, 8 runs (128 to 129 atoms): 49 to 94 s each on one H100.", "single points in PBEsol, RPBE, optB86b-vdW, in our DFT code, 5 runs (128 to 129 atoms): 12 to 31 s each on one H100.", "relaxations of a reference crystal or molecule in each functional, in our DFT code, 10 runs (1 to 8 atoms): 7 to 152 s each on 8 vCPUs (AMD EPYC).", "a search for single sites' forms with the learned potential PET-OMat-S 1.0, which only proposes structures, 3 runs (128 atoms): 104 to 159 s each on 4 vCPUs (AMD EPYC).", "r²SCAN relaxations of one site, in our DFT code, 3 runs (128 atoms): 272 to 679 s each on 8 vCPUs (AMD EPYC 9755).", "a search for forms and paths with the learned potential PET-OMat-S 1.0, which only proposes structures (129 atoms): 686 s on 8 vCPUs (Intel Xeon).", "a stretch of the search for the lowest path, which is many r²SCAN relaxations and elastic bands, in our DFT code (129 atoms): 578 s on one H100."]}